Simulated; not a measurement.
{"formula": "BaLa4Au5", "space_group": "P4/mmm", "property": "Mössbauer parameters", "of": {"nucleus": "197Au"}, "method": {"name": "r²SCAN", "program": "dft", "known_error": "Those of linear gold(I) were 11 to 38% too small, and those of square-planar gold(III) up to 1.9 mm/s off, most of all where the measured one is near zero."}, "notes": ["Spin–orbit coupling is left out, which can move the gradients at and beside Au. In our tests it moved some heavy elements' by next to nothing, and Bi's in Bi₂Se₃ by over half.", "The line was fitted to shifts from −1.47 to +2.45 mm/s, so one outside that range may be further off."], "caution": "Some of these results are doubtful; see the notes after them.", "values": {"sites": {"Au1": {"isomer_shift_mm_per_s": null, "quadrupole_splitting_mm_per_s": 0.18, "Vzz_1e21_V_per_m2": 1.74, "asymmetry": 0, "Vzz_axis": "along c"}, "Au2": {"isomer_shift_mm_per_s": null, "quadrupole_splitting_mm_per_s": -0.3, "Vzz_1e21_V_per_m2": -2.79, "asymmetry": 0, "Vzz_axis": "along c (towards a neighbouring Au)"}, "Au3": {"isomer_shift_mm_per_s": null, "quadrupole_splitting_mm_per_s": -0.38, "Vzz_1e21_V_per_m2": -3.61, "asymmetry": 0, "Vzz_axis": "along c (towards a neighbouring Au)"}}}, "structure": {"cell": {"a": 3.813, "c": 19.122}, "sites": [["Ba", "1a", 0, 0, 0], ["La", "2g", 0, 0, 0.2061], ["La", "2g", 0, 0, 0.4022], ["Au", "1d", 0.5, 0.5, 0.5], ["Au", "2h", 0.5, 0.5, 0.1193], ["Au", "2h", 0.5, 0.5, 0.3039]], "relaxed_in": "r²SCAN", "starting_structure": "a calculated one from the Alexandria database"}, "ground_state": {"method": "r²SCAN", "program": "dft", "energy_above_hull_meV_per_atom": 56, "magnetic_order": "none"}, "notes_on_the_results": {"notes": ["The parameters are for atoms at rest. Velocities are for the γ ray of 77.3 keV. The splitting has the sign of eQVzz, for the ground level's tabulated quadrupole moment Q of +547 mb (Stone, IAEA, INDC(NDS)-0833, 2021). A site's number counts its element's sites in the structure's order.", "At Au1 the isomer shift comes out as +6.57 mm/s.", "At Au1, a coarser mesh of k-points changes the quadrupole splitting by 0.02 mm/s.", "At Au2 the isomer shift comes out as +7.18 mm/s.", "At Au3 the isomer shift comes out as +6.44 mm/s.", "By Löwdin's projections in the DFT code, Au1's d orbitals hold 9.60 electrons, and dxy + dx²−y² − (dxz + dyz)/2 − dz² is −0.01, with z along the axis of Vzz; Au2's d orbitals hold 9.63 electrons, and dxy + dx²−y² − (dxz + dyz)/2 − dz² is 0.00, with z along the axis of Vzz; Au3's d orbitals hold 9.60 electrons, and dxy + dx²−y² − (dxz + dyz)/2 − dz² is 0.00, with z along the axis of Vzz. These counts move charge from anions to cations, so they compare only between sites with like neighbours, and to about 0.03 electron. A positive imbalance makes Vzz more positive, but uneven p orbitals, which aren't counted, often outweigh it.", "The isomer shift is against a source in Pt, from the density at the nucleus by a straight line that is fitted to the measured shifts of 12 sites. It misses those by nearly a fifth of their range, so the shift isn't given as a value."]}, "run_times": {"this_property": ["r²SCAN single point with electric field gradients (10 atoms, 1,350 k-points): 3.0 min on 4 vCPUs (Intel Xeon).", "r²SCAN single point with electric field gradients on a coarser k-mesh as a check (10 atoms, 676 k-points): 86 s on 4 vCPUs (Intel Xeon).", "r²SCAN single point (10 atoms, 324 k-points): 37 s on 4 vCPUs (AMD EPYC).", "Together these used 20 vCPU-minutes."]}}